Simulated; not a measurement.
{"formula": "MnFe3Co4", "space_group": "P4/mmm", "property": "plasma frequency and Fermi velocity", "method": {"name": "r²SCAN", "program": "The DFT code and BoltzTraP2 26.3.1", "known_error": "In our tests on 28 metals, its plasma frequencies missed the measured ones by 13% in the median and were mostly too high, most of all in the magnets Fe and FeSn, at 1.7 and 2.6 times the measured."}, "notes": ["BoltzTraP2 interpolated the bands from 531 irreducible k-points. The sums over the Fermi surface are at 300 K, without spin–orbit coupling. The plasma frequency is Drude's, unscreened. All electrons are taken to have one mean free path λ, which isn't calculated. Correlations that make electrons heavier are left out.", "These are the figures of the magnetic order that is given, and can change much with that order.", "The remaining notes are on the crystal's structure and ground state.", "r²SCAN can give a metal moments that are too large, or that the real one lacks, and can choose the wrong order."], "structure": {"cell": {"a": 4.022, "c": 5.69}, "sites": [["Mn", "1a", 0, 0, 0], ["Fe", "1b", 0, 0, 0.5], ["Fe", "1c", 0.5, 0.5, 0], ["Fe", "1d", 0.5, 0.5, 0.5], ["Co", "4i", 0, 0.5, 0.2547]], "relaxed_in": "r²SCAN", "starting_structure": "a calculated one from the Alexandria database"}, "values": {"plasma_frequency_eV": 5.41, "rms_fermi_velocity_1e5_m_per_s": 8.81, "resistivity_times_mean_free_path_1e-16_ohm_m2": 15.6, "lowest_plasma_frequency_eV": 5.35, "highest_plasma_frequency_eV": 5.54, "resistivity_times_mean_free_path_along_best_axis_1e-16_ohm_m2": 15.0, "resistivity_times_mean_free_path_along_worst_axis_1e-16_ohm_m2": 15.9, "spin_polarisation_of_current_percent": 93}, "ground_state": {"method": "r²SCAN", "program": "dft", "energy_above_hull_meV_per_atom": 0, "magnetic_order": "ferromagnetic"}, "notes_on_the_results": {"notes": ["The plasma frequency is 5.35 eV in the ab plane and 5.54 along c, with a root mean square of 5.41.", "The resistivity times λ is 15.9 × 10⁻¹⁶ Ω m² in the ab plane and 15.0 along c, with a harmonic mean of 15.6.", "The mean plasma frequency is 5.32 eV for the majority spin and 1.01 eV for the minority spin, which add in squares. In these sums the two spins have 0.14 and 0.03 states per eV and atom, with root-mean-square velocities of 9.43 and 4.16 × 10⁵ m/s. With one relaxation time, the current's spin polarisation is 93%, in favour of the majority spin."]}, "run_times": {"this_property": ["r²SCAN single point with band energies, 6 runs (8 atoms, 864 k-points, spin-polarised): from 14 s (bands at 205 k-points) to 22 s (bands at 320 k-points) on 16 vCPUs (AMD EPYC), summing to 1.9 min.", "BoltzTraP2, band interpolation and Boltzmann transport, 3 runs (8 atoms, 15 bands): from 24 s (205 irreducible k-points) to 28 s (90 irreducible k-points) on 4 vCPUs, summing to 76 s.", "Together these used 35 vCPU-minutes."]}}